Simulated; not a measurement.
{"material": "amorphous SiO₂/largely crystalline HfO₂ with an oxide layer of 75% Sc and 25% Ti", "family": "dipole layers between amorphous silica and largely crystalline hafnia", "design": {"dopant": "Ti", "codopant": "Sc", "share": 75}, "added_cations_1e14_per_cm2": {"Sc": 5.44, "Ti": 1.81}, "method": "Learned potentials made this structure. NEP89 quenched the two films, and PET-MAD relaxed them, and then, with every mass set to 25 u, melted the middle of the stack at 5000 K, held it at 3200 K for 4.5 ps, cooled it to 1400 K in 9 ps and then to 100 K, and relaxed it. r²SCAN at 500 eV (PAW, Γ point, dipole correction) then relaxed it for up to 12 steps, towards 0.12 eV/Å. Atoms tagged 0 stayed where the potentials put them, and those tagged 2 moved as one body. The undoped stacks' and crystalline oxides' values were calculated beforehand in the DFT code, with the same PAW files. A threshold shift is the vacuum step of a blank, which is the same stack with a layer of HfO₂, less this stack's.", "check_against_measurements": "This method missed its check: for six elements, differences between mean shifts were 0.32 V off, where 0.25 was allowed and predicting no change gives 0.44. That supports a large change's direction, and not its size. The other quantities are unchecked. Measured with Sc alone, in other stacks: −0.05 V for a whole film of its oxide, with fixed charge taken out (Adachi et al., ECS Transactions 11(4), 157, 2007). Measured with Ti alone, in other stacks: about +0.25 V for 1 nm of its oxide (Maeng et al., Applied Physics Letters 96, 082905, 2010).", "limits": "There is no silicon channel, gate metal or fixed charge, and the layer was put at the interface by hand. The potentials have no explicit long-range electrostatics. PET-MAD's energies favour large dipoles more than r²SCAN's do, so it probably exaggerates differences between layers. The slab's free faces can set its gap. The melt's height is fixed by an assumed volume for each oxide, which the added thickness mostly repeats.", "note": "This is one small glass. Its step scatters from glass to glass by 0.6 to 1.2 V, depending on the layer, so only the mean of many is a prediction. A state's shares are as the DFT code divides it among the atoms, and another division would give other shares.", "zero_of_the_shifts": "The blank only adds HfO₂ to HfO₂, which should shift nothing, yet its vacuum step lies 0.26 ± 0.05 V from that of the stack with no layer, for an unknown cause. So the zero of these shifts is unsure by about that much, and those from the blank were mostly more negative than the measured ones. This layer's mean shift is negative from the blank and positive from the stack with no layer, so the calculation doesn't show which way it moves a threshold.", "threshold_shift_of_all_cells_V": {"mean": -0.134, "standard_error": 0.06, "cells": 128, "mean_from_the_stack_with_no_layer": 0.131}, "r2SCAN": {"vacuum_step_hafnia_less_silica_eV": -0.823, "slab_gap_eV": 3.613, "highest_filled_state_shares": {"O": 0.95, "Si": 0.0, "Hf": 0.04, "Sc": 0.0, "Ti": 0.0}, "lowest_empty_state_shares": {"O": 0.19, "Si": 0.0, "Hf": 0.02, "Sc": 0.04, "Ti": 0.74}, "threshold_shift_V": -1.181, "largest_force_left_eV_per_angstrom": 0.069, "dopants": {"Sc": {"effective_coordination_number": 5.06, "oxygen_bond_angstrom": 2.088, "share_of_its_oxygens_on_Si": 0.22, "share_of_its_oxygens_on_Hf": 0.7}, "Ti": {"effective_coordination_number": 4.2, "oxygen_bond_angstrom": 1.855, "share_of_its_oxygens_on_Si": 0.3, "share_of_its_oxygens_on_Hf": 0.5}}, "Si_O_Si_bridges": 45, "oxygens_on_one_Si": 6, "O_O_bonds": 0}, "structure_from_the_learned_potentials": {"cell_angstrom": [10.5, 10.5, 30.0], "elements": "O O Si O Si Si Si O O O O Si O O O O O O O Si O Si O Si O Si Si O O Si O Si O O O O O Si O O Si O Si Si O O Si O O O O Si Si O O O Si O Si O O O O O O O O Si O Si Si O Hf O O Hf O Hf O O Hf O Hf O O O O O Hf Hf O O Hf O O O O Hf O O Hf O O O O O O O Hf Hf O O O O Hf O Hf O Hf Hf O O Hf Hf Hf O O Hf O O Hf O Hf O O O O Hf O Hf O O O O O Sc O O O O O Ti Sc Sc O Sc O O O Sc Sc Ti O O O", "tags": "011100011011011010010101011011011011110001000101111110110001100010011101221111111222212112211211212112111122122121222221122211212222211122112121111111111111111111111", "positions_angstrom": [[1.367, 3.552, 9.528], [0.849, 4.319, 12.016], [6.896, 4.849, 10.073], [3.076, 2.391, 14.178], [2.68, 0.043, 7.733], [1.785, 3.06, 8.031], [7.221, 2.867, 6.416], [4.545, 9.173, 13.64], [8.827, 9.337, 11.352], [1.906, 1.447, 7.964], [6.304, 9.649, 11.924], [3.661, 8.047, 12.803], [5.672, 4.278, 9.12], [0.09, 8.19, 15.154], [4.217, 6.536, 12.886], [3.459, 10.0, 9.079], [9.153, 4.868, 13.657], [0.466, 3.497, 7.106], [2.461, 7.602, 9.058], [1.637, 2.386, 14.934], [6.526, 1.433, 6.015], [0.8, 7.686, 13.79], [8.234, 2.994, 7.769], [7.52, 10.172, 11.004], [9.153, 5.465, 7.039], [4.54, 5.288, 11.894], [8.044, 2.616, 12.016], [6.089, 9.77, 7.249], [7.545, 1.253, 11.302], [5.56, 10.396, 13.139], [8.081, 5.749, 9.357], [10.424, 9.277, 11.342], [2.76, 2.56, 11.564], [5.876, 3.805, 6.629], [0.782, 1.203, 14.298], [0.201, 8.003, 12.31], [5.94, 5.654, 11.145], [2.033, 3.896, 10.973], [10.291, 7.312, 8.352], [7.688, 7.738, 7.827], [4.943, 3.433, 7.94], [9.024, 0.071, 13.873], [8.811, 6.591, 8.16], [9.366, 3.856, 6.886], [3.839, 0.305, 6.585], [3.652, 8.464, 11.236], [5.399, 0.698, 6.981], [3.207, 5.051, 10.934], [8.306, 3.595, 15.89], [4.698, 3.887, 12.706], [2.325, 8.222, 13.676], [0.247, 4.708, 13.463], [7.816, 4.246, 14.427], [5.242, 8.067, 9.039], [7.765, 3.751, 10.898], [0.94, 6.082, 13.898], [3.756, 8.474, 9.61], [8.5, 3.417, 5.497], [6.584, 8.789, 8.416], [4.786, 1.202, 12.611], [0.648, 3.708, 14.725], [1.533, 9.385, 7.436], [3.312, 3.668, 7.73], [7.314, 9.8, 9.465], [7.312, 3.063, 13.405], [0.505, 9.265, 9.829], [5.182, 1.82, 8.172], [10.17, 0.92, 13.176], [9.586, 2.294, 12.471], [3.853, 2.504, 12.77], [1.046, 8.33, 8.615], [0.487, 0.126, 12.016], [8.486, 9.663, 22.969], [4.988, 0.599, 24.496], [8.122, 1.104, 16.84], [1.571, 0.094, 19.174], [3.242, 9.339, 18.93], [5.007, 5.43, 19.179], [8.666, 9.414, 20.579], [6.662, 9.388, 18.919], [3.65, 3.084, 16.977], [10.233, 5.531, 22.687], [1.481, 4.412, 22.973], [3.236, 0.275, 22.684], [3.234, 5.522, 22.678], [8.445, 1.595, 20.421], [10.236, 0.28, 22.676], [10.166, 3.948, 18.597], [10.211, 2.666, 20.28], [6.736, 6.998, 24.069], [1.484, 0.597, 24.497], [8.917, 9.222, 17.305], [4.932, 0.052, 19.077], [1.481, 3.039, 24.447], [1.528, 6.875, 20.687], [6.612, 1.412, 18.704], [4.98, 3.041, 24.451], [10.275, 7.996, 20.418], [3.233, 2.997, 22.491], [6.92, 3.889, 18.663], [6.747, 2.706, 20.389], [8.483, 5.851, 24.503], [5.501, 2.521, 16.389], [8.5, 4.099, 20.814], [3.286, 3.986, 18.777], [1.461, 9.447, 20.87], [10.234, 8.254, 22.49], [6.734, 8.252, 22.486], [6.762, 8.002, 20.361], [10.235, 7.001, 24.075], [4.985, 5.849, 24.492], [3.253, 6.525, 18.771], [10.236, 3.004, 22.489], [8.426, 6.894, 20.7], [3.236, 6.996, 24.066], [3.235, 8.248, 22.482], [10.236, 1.747, 24.071], [6.736, 0.28, 22.679], [6.736, 1.745, 24.074], [3.223, 2.697, 20.39], [4.877, 10.208, 16.997], [8.486, 0.598, 24.497], [1.485, 9.662, 22.968], [3.235, 1.746, 24.075], [10.183, 7.67, 17.115], [5.011, 5.22, 17.176], [8.484, 8.293, 24.442], [3.237, 7.968, 20.391], [4.984, 8.29, 24.44], [8.487, 3.039, 24.444], [4.984, 4.408, 22.972], [6.736, 5.527, 22.681], [8.485, 4.414, 22.974], [10.15, 6.552, 18.994], [1.506, 1.598, 20.593], [4.999, 6.896, 20.604], [1.487, 8.291, 24.441], [4.986, 9.662, 22.968], [4.964, 9.396, 20.843], [8.368, 0.132, 18.796], [1.487, 5.85, 24.498], [8.827, 6.093, 16.87], [6.73, 3.0, 22.494], [0.557, 8.838, 18.601], [6.712, 6.56, 18.738], [8.156, 10.06, 15.534], [3.011, 4.446, 15.807], [4.523, 7.5, 15.925], [3.243, 1.394, 18.683], [5.039, 4.13, 20.775], [6.775, 5.394, 14.768], [7.067, 2.594, 17.142], [10.139, 4.546, 16.672], [3.222, 6.178, 16.626], [1.896, 2.153, 16.491], [1.431, 5.474, 19.239], [1.105, 6.004, 17.005], [4.966, 1.594, 20.568], [6.916, 8.403, 15.823], [6.524, 6.458, 16.396], [8.447, 5.456, 19.259], [5.256, 9.156, 15.666], [1.447, 4.102, 20.764], [10.283, 1.028, 18.834], [6.294, 0.079, 14.552]]}, "structure_after_r2SCAN": {"cell_angstrom": [10.5, 10.5, 30.0], "elements": "O O Si O Si Si Si O O O O Si O O O O O O O Si O Si O Si O Si Si O O Si O Si O O O O O Si O O Si O Si Si O O Si O O O O Si Si O O O Si O Si O O O O O O O O Si O Si Si O Hf O O Hf O Hf O O Hf O Hf O O O O O Hf Hf O O Hf O O O O Hf O O Hf O O O O O O O Hf Hf O O O O Hf O Hf O Hf Hf O O Hf Hf Hf O O Hf O O Hf O Hf O O O O Hf O Hf O O O O O Sc O O O O O Ti Sc Sc O Sc O O O Sc Sc Ti O O O", "tags": "011100011011011010010101011011011011110001000101111110110001100010011101221111111222212112211211212112111122122121222221122211212222211122112121111111111111111111111", "positions_angstrom": [[1.367, 3.552, 9.528], [0.999, 4.328, 11.991], [6.916, 4.831, 10.061], [3.129, 2.31, 14.058], [2.68, 0.043, 7.733], [1.785, 3.06, 8.031], [7.221, 2.867, 6.416], [4.601, 9.222, 13.593], [8.874, 9.291, 11.33], [1.906, 1.447, 7.964], [6.364, 9.6, 11.897], [3.734, 8.068, 12.79], [5.672, 4.278, 9.12], [0.132, 8.264, 15.017], [4.276, 6.551, 12.867], [3.459, 10.0, 9.079], [9.296, 4.882, 13.523], [0.466, 3.497, 7.106], [2.461, 7.602, 9.058], [1.733, 2.353, 14.88], [6.526, 1.433, 6.015], [0.882, 7.686, 13.721], [8.234, 2.994, 7.769], [7.578, 10.143, 10.997], [9.153, 5.465, 7.039], [4.599, 5.296, 11.881], [8.135, 2.602, 11.953], [6.089, 9.77, 7.249], [7.616, 1.223, 11.289], [5.64, 10.412, 13.076], [8.081, 5.749, 9.357], [10.466, 9.254, 11.34], [2.882, 2.55, 11.441], [5.876, 3.805, 6.629], [0.789, 1.213, 14.288], [0.29, 7.943, 12.232], [6.004, 5.652, 11.146], [2.135, 3.9, 10.92], [10.291, 7.312, 8.352], [7.688, 7.738, 7.827], [4.943, 3.433, 7.94], [9.039, 0.115, 13.726], [8.811, 6.591, 8.16], [9.366, 3.856, 6.886], [3.839, 0.305, 6.585], [3.68, 8.475, 11.226], [5.399, 0.698, 6.981], [3.297, 5.065, 10.878], [8.489, 3.7, 15.775], [4.741, 3.896, 12.69], [2.394, 8.245, 13.646], [0.388, 4.717, 13.417], [7.964, 4.302, 14.316], [5.242, 8.067, 9.039], [7.797, 3.71, 10.826], [1.052, 6.091, 13.893], [3.756, 8.474, 9.61], [8.5, 3.417, 5.497], [6.584, 8.789, 8.416], [4.9, 1.215, 12.497], [0.782, 3.709, 14.669], [1.533, 9.385, 7.436], [3.312, 3.668, 7.73], [7.314, 9.8, 9.465], [7.44, 3.083, 13.348], [0.505, 9.265, 9.829], [5.182, 1.82, 8.172], [10.236, 0.94, 13.106], [9.699, 2.301, 12.344], [3.937, 2.489, 12.679], [1.046, 8.33, 8.615], [0.573, 0.084, 12.008], [8.758, 9.801, 22.796], [5.26, 0.736, 24.323], [8.326, 1.194, 16.692], [1.821, 0.22, 18.989], [3.5, 9.478, 18.792], [5.23, 5.556, 19.006], [8.94, 9.553, 20.424], [6.921, 9.522, 18.777], [3.832, 3.053, 16.877], [10.505, 5.669, 22.514], [1.754, 4.55, 22.8], [3.508, 0.413, 22.511], [3.506, 5.66, 22.505], [8.697, 1.731, 20.272], [10.508, 0.418, 22.503], [10.427, 4.065, 18.446], [10.47, 2.784, 20.125], [7.008, 7.136, 23.896], [1.756, 0.735, 24.324], [9.132, 9.32, 17.195], [5.198, 0.175, 18.957], [1.753, 3.177, 24.274], [1.778, 7.001, 20.529], [6.855, 1.539, 18.572], [5.253, 3.178, 24.278], [10.532, 8.135, 20.259], [3.506, 3.134, 22.318], [7.174, 4.011, 18.489], [7.004, 2.847, 20.232], [8.755, 5.989, 24.33], [5.699, 2.597, 16.252], [8.762, 4.232, 20.644], [3.525, 4.096, 18.61], [1.707, 9.58, 20.692], [10.506, 8.392, 22.317], [7.007, 8.39, 22.313], [7.0, 8.114, 20.197], [10.508, 7.139, 23.902], [5.257, 5.987, 24.319], [3.48, 6.64, 18.596], [10.508, 3.142, 22.316], [8.668, 7.028, 20.525], [3.508, 7.134, 23.892], [3.507, 8.386, 22.309], [10.508, 1.885, 23.898], [7.009, 0.417, 22.506], [7.008, 1.883, 23.901], [3.479, 2.824, 20.241], [5.099, 10.308, 16.888], [8.758, 0.735, 24.324], [1.757, 9.8, 22.795], [3.507, 1.883, 23.902], [10.388, 7.771, 17.001], [5.234, 5.311, 17.003], [8.756, 8.43, 24.269], [3.48, 8.087, 20.224], [5.256, 8.428, 24.267], [8.759, 3.177, 24.271], [5.256, 4.546, 22.799], [7.008, 5.665, 22.508], [8.757, 4.552, 22.801], [10.396, 6.675, 18.853], [1.774, 1.718, 20.413], [5.237, 7.014, 20.438], [1.759, 8.429, 24.268], [5.258, 9.8, 22.795], [5.228, 9.512, 20.682], [8.615, 0.269, 18.664], [1.759, 5.988, 24.325], [9.027, 6.183, 16.77], [7.002, 3.138, 22.32], [0.829, 8.956, 18.418], [6.934, 6.683, 18.566], [8.303, 10.107, 15.452], [3.143, 4.404, 15.722], [4.665, 7.572, 15.803], [3.525, 1.527, 18.519], [5.299, 4.263, 20.599], [6.952, 5.483, 14.611], [7.266, 2.69, 17.003], [10.354, 4.651, 16.541], [3.419, 6.179, 16.46], [2.067, 2.087, 16.416], [1.671, 5.598, 19.088], [1.312, 6.115, 16.846], [5.218, 1.723, 20.431], [7.086, 8.464, 15.742], [6.746, 6.519, 16.276], [8.683, 5.583, 19.089], [5.42, 9.207, 15.587], [1.712, 4.225, 20.602], [10.526, 1.15, 18.683], [6.403, 0.12, 14.462]]}, "run_times": ["melt and quench of 2 cells with the learned potential PET-MAD, 64 runs (165 atoms): 2,443 to 5,454 s each on 4 vCPUs (AMD EPYC, Intel Xeon).", "r²SCAN relaxation, 128 runs (165 atoms): 82 to 1,142 s each on 16 vCPUs (AMD EPYC, Intel Xeon).", "HSE06 single point, 4 runs (165 atoms): 401 to 666 s each on 16 vCPUs (AMD EPYC)."]}